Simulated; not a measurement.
{"formula": "AgTiF6", "space_group": "C2/m", "property": "effective masses", "method": {"name": "r²SCAN+rVV10 without spin–orbit coupling or phonons, as the bare bands' conductivity masses, averaged over each edge's carriers at 300 K", "program": "The DFT code and BoltzTraP2 26.3.1", "known_error": "We have no test on magnets or on bands as narrow as its electrons' and holes', whose masses depend strongly on the functional, and whose real carriers often hop as small polarons."}, "notes": ["A carrier's mass is the harmonic mean over directions.", "The distance to the next band is the least at one k-point, among the states within 0.1 eV of the edge.", "The moments are held in their order, which a real crystal may have lost at 300 K. Another order, even of nearly the same energy, can halve or double a heavy mass.", "Values are capped at 50 mₑ. A heavier mass is only rough, and the interpolation's noise can make it far too light.", "The remaining notes are on the crystal's structure and ground state.", "Without a U, the gap in r²SCAN+rVV10 of a compound with moments on an open d shell can be several times too narrow.", "r²SCAN+rVV10 can choose the wrong magnetic order, or give one to a crystal that really has none."], "caution": "Some of these results are doubtful; see the notes after them.", "structure": {"cell": {"a": 8.528, "b": 5.664, "c": 5.111, "beta": 117.34}, "sites": [["Ag", "2a", 0, 0, 0], ["Ti", "2d", 0, 0.5, 0.5], ["F", "4i", 0.2787, 0, 0.474], ["F", "8j", 0.0759, 0.2642, 0.795]], "relaxed_in": "r²SCAN+rVV10", "starting_structure": "a calculated one from the Alexandria database"}, "values": {"electron_mass_mₑ": 37, "electron_masses_by_direction_mₑ": {"along b": 20, "at 4° from c": 34, "at 4° from the normal to the bc plane": "over 50"}, "electron_density_of_states_mass_mₑ": 31, "effective_density_of_conduction_states_at_300_K_per_cm3": 4.2e+21, "distance_to_the_next_conduction_band_of_its_spin_eV": 2.61, "hole_mass_mₑ": 10, "hole_masses_by_direction_mₑ": {"at 27° from [101]": 6.3, "along b": 11, "at 4° from [10−1]": 18}, "hole_density_of_states_mass_mₑ": 11, "effective_density_of_valence_states_at_300_K_per_cm3": 8.8e+20, "distance_to_the_next_valence_band_of_its_spin_eV": 0.15}, "ground_state": {"method": "r²SCAN+rVV10", "program": "dft", "energy_above_hull_meV_per_atom": 13, "magnetic_order": "antiferromagnetic"}, "notes_on_the_results": {"notes": ["Electrons: 20.2 mₑ along b, 34.2 at 4° from c and 370 at 4° from the normal to the bc plane, with a harmonic mean of 36.9. Their density-of-states mass, with all bands and valleys, is 30.5 mₑ. At the edge's own wavevector, the next band of its spin lies 2.78 eV higher. Among the states within 0.1 eV of the edge, that vertical distance falls to about 2.61 eV.", "The gap of these bands, 1.21 eV, is well under HSE06's, 3.11, so their edges may be other states than the real ones, or have other shapes.", "The magnetic cell is twice as large as the crystal's primitive cell. That folds the bands, so the next band can be the same one, brought from another wavevector.", "The remaining notes are on the crystal's structure and ground state.", "Another structure of this formula, a measured one (COD 1509334) in space group P-1, lies 13 meV per atom below the crystal."]}, "run_times": {"this_property": ["r²SCAN+rVV10 single point with band energies, 6 runs (16 atoms, 196 k-points, spin-polarised): from 12 s (bands at 5 k-points) to 43 s (bands at 320 k-points) on 16 vCPUs (AMD EPYC), summing to 2.8 min.", "BoltzTraP2, band interpolation and Boltzmann transport (16 atoms, 8 bands, 339 irreducible k-points): 10 s on 4 vCPUs (AMD EPYC).", "Together these used 45 vCPU-minutes."]}}